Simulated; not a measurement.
{"formula": "K3Sn(HF2)F6", "space_group": "C2/c", "property": "band gap", "method": {"name": "HSE06, without phonons or spin–orbit coupling, but for the values that name the coupling", "program": "dft"}, "notes": ["The change that spin–orbit coupling makes to the gap is from HSE06 made self-consistent with it.", "Coordinates of k are in the reciprocal axes of the conventional cell."], "structure": {"cell": {"a": 8.911, "b": 13.764, "c": 6.835, "beta": 86.55}, "sites": [["K", "4e", 0, 0.1502, 0.25], ["K", "8f", 0.2196, 0.3988, 0.2865], ["Sn", "4e", 0, 0.6798, 0.25], ["H", "4a", 0, 0, 0], ["F", "4e", 0, 0.5369, 0.25], ["F", "4e", 0, 0.8231, 0.25], ["F", "8f", 0.0365, 0.3179, 0.0335], ["F", "8f", 0.1249, 0.0149, 0.0046], ["F", "8f", 0.2181, 0.3168, 0.6794]], "relaxed_in": "r²SCAN", "starting_structure": "a measured one from the Crystallography Open Database"}, "values": {"band_gap_eV": 7.81, "gap_type": "direct", "valence_top_at": "Γ", "conduction_bottom_at": "Γ", "least_direct_gap_eV": 7.81, "band_gap_with_spin_orbit_eV": 7.81, "least_direct_gap_with_spin_orbit_eV": 7.81}, "ground_state": {"method": "r²SCAN", "program": "dft", "energy_above_hull_meV_per_atom": 0, "band_gap_eV": 6.34, "band_gap_with_spin_orbit_eV": 6.34, "magnetic_order": "none"}, "notes_on_the_results": {"notes": ["The valence bands are as high at the zone-boundary point k = (0.5, 0.5, 0), to within 0.01 eV."], "on_the_method": {"known_error": "In our tests on 19 halides to which it gave over 6 eV, HSE06 was 2 eV narrower than the measured gap on average."}}, "run_times": {"this_property": ["HSE06 single point with band energies (26 atoms, 3×3×3 k-mesh, bands at 5 k-points): 45 s on 16 vCPUs (AMD EPYC).", "HSE06 single point (26 atoms, 12 k-points): 20 s on 16 vCPUs (AMD EPYC).", "HSE06+SOC single point (26 atoms, 12 k-points): 1.7 min on 16 vCPUs (AMD EPYC).", "Together these used 44 vCPU-minutes."]}}